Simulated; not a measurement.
{"formula": "RhPd7", "space_group": "Fm-3m", "property": "relaxed structure and formation energy", "method": {"name": "r²SCAN", "program": "dft", "known_error": "On alloys and other crystals with few anions or none in our tests, it missed measured formation enthalpies by 0.05 eV per atom and volumes by 1.5% on average. Its competing phases and elements may have used any of our builds. Put on one zero, their energies agreed within 0.13 meV per atom in nine of ten, but about one magnetic run in fifty ended in another state."}, "notes": ["A learned potential took the relaxation's first steps, and DFT finished it. No distortion of lower symmetry was looked for, except any that an order of spins or orbitals brings, so the crystal may be unstable against one.", "The hull is built from a list of measured and predicted phases of these elements, in the same method. Most of those were relaxed by a learned potential and then loosely by DFT, which in a few left the potential's cell as it was.", "In our tests the cohesive energies of 22 transition metals missed by 0.4 eV per atom on average, and a compound carries its elements' errors in proportion.", "The states at the Fermi level are averaged over about 0.1 eV.", "A label such as Pd1 counts that element's sites, in the structure's order.", "The formation energy is relative to fcc Rh and fcc Pd (ferromagnetic in r²SCAN, unlike the real metal; the moments lower that metal by about 10 meV per Pd atom).", "Our list of phases has no other structure of this formula, so none was compared.", "The calculation leaves out spin–orbit coupling, which is strong on Rh, and can change or remove the moments, and with them the order and any gap.", "r²SCAN can give a metal moments that are too large, or that the real one lacks, and can choose the wrong order."], "structure": {"cell": {"a": 7.811}, "sites": [["Rh", "4a", 0, 0, 0], ["Pd", "4b", 0.5, 0.5, 0.5], ["Pd", "24d", 0, 0.25, 0.25]], "relaxed_in": "r²SCAN", "before_relaxation": {"source": "a calculated one from the Alexandria database", "space_group": "Fm-3m", "cell": {"a": 7.861}, "sites": [["Rh", "4a", 0, 0, 0], ["Pd", "4b", 0.5, 0.5, 0.5], ["Pd", "24d", 0, 0.25, 0.25]]}}, "values": {"formation_energy_eV_per_atom": 0.041, "energy_above_hull_meV_per_atom": 41, "cohesive_energy_eV_per_atom": 4.23, "band_gap_eV": 0.0, "states_at_fermi_level_per_eV_per_atom": 1.41, "unenhanced_sommerfeld_coefficient_mJ_per_K2_per_mol_of_atoms": 3.32, "density_g_per_cm3": 11.82, "volume_Å3_per_atom": 14.89, "magnetic_order": "ferromagnetic", "kind_of_order_is_decided_in_this_method": true, "net_moment_μB_per_formula_unit": 4.3, "dimensions_of_bonding": 3, "is_polar": false, "nearest_neighbours_Å": {"Pd–Pd": 2.76, "Rh–Pd": 2.76}, "neighbours": {"Rh": "12 Pd at 2.76 Å [cuboctahedron]", "Pd1": "12 Pd at 2.76 Å [cuboctahedron]", "Pd2": "2 Rh at 2.76 Å and 10 Pd at 2.76 Å [cuboctahedron]"}, "lowest_mixture_of_other_formulas": [{"formula": "Pd", "share_of_atoms": 0.875}, {"formula": "Rh", "share_of_atoms": 0.125}], "energy_above_that_mixture_meV_per_atom": 41}, "notes_on_the_results": {"notes": ["The relaxed crystal is itself among the listed phases, one from Alexandria."]}, "run_times": {"relaxation_and_ground_state": ["The learned potential PET-MAD, first guess at the structure, which DFT may not use (8 atoms): 15 s on 4 vCPUs (AMD EPYC).", "r²SCAN single point, 9 runs: from 7 s (8 atoms, 7×7×7 k-mesh, light settings) to 56 s (16 atoms, 216 k-points, spin-polarised, light settings) on 4 vCPUs, summing to 3.7 min.", "r²SCAN relaxation (8 atoms, 7×7×7 k-mesh, spin-polarised, 5 steps): 20 s on 4 vCPUs (AMD EPYC).", "r²SCAN single point, 7 runs (spin-polarised): from 11 s (8 atoms, 7×7×7 k-mesh, light settings) to 3.2 min (16 atoms, 512 k-points) on 4 vCPUs, summing to 6.1 min.", "r²SCAN relaxation (16 atoms, 150 k-points, spin-polarised, 6 steps): 9.5 min on 4 vCPUs (Intel Xeon Platinum 8488C).", "r²SCAN single point with band energies (8 atoms, 1,024 k-points, bands at 72 k-points, spin-polarised): 32 s on 4 vCPUs (Intel Xeon 6975P-C).", "Together these used 82 vCPU-minutes."]}}